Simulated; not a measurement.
{"formula": "Zr2Ir2SbAs", "space_group": "Pm", "property": "Mössbauer parameters", "of": {"nucleus": "193Ir"}, "method": {"name": "r²SCAN", "program": "dft", "known_error": "These runs use's own PAW data, which differ from the ground state's."}, "notes": ["Spin–orbit coupling is left out, which can move the gradients at and beside Ir and Sb. In our tests it moved some heavy elements' by next to nothing, and Bi's in Bi₂Se₃ by over half.", "Where the asymmetry is near 1, the signs and Vzz's axis say little.", "The line was fitted to shifts from −2.26 to +0.26 mm/s, so one outside that range may be further off.", "The remaining notes are on the crystal's structure and ground state.", "With spin–orbit coupling a gap in r²SCAN is usually too narrow, so it needn't be nearer the real one than the gap without."], "caution": "The crystal's structure or ground state is in some doubt; see the notes after the results.", "values": {"sites": {"Ir1": {"isomer_shift_mm_per_s": 0.28, "quadrupole_splitting_mm_per_s": -0.61, "Vzz_1e21_V_per_m2": -3.97, "asymmetry": 0.1, "Vzz_axis": "along a (along its bonds to Sb and Zr)"}, "Ir2": {"isomer_shift_mm_per_s": 0.29, "quadrupole_splitting_mm_per_s": -0.65, "Vzz_1e21_V_per_m2": -3.93, "asymmetry": 0.7, "Vzz_axis": "at 19° to its shortest bond (to Zr)"}, "Ir3": {"isomer_shift_mm_per_s": 0.32, "quadrupole_splitting_mm_per_s": 0.37, "Vzz_1e21_V_per_m2": 2.3, "asymmetry": 0.56, "Vzz_axis": "along its bonds to Sb and Zr"}, "Ir4": {"isomer_shift_mm_per_s": 0.32, "quadrupole_splitting_mm_per_s": -0.64, "Vzz_1e21_V_per_m2": -3.7, "asymmetry": 0.87, "Vzz_axis": "at 37° to its shortest bond (to Zr)"}, "Ir5": {"isomer_shift_mm_per_s": 0.33, "quadrupole_splitting_mm_per_s": -0.71, "Vzz_1e21_V_per_m2": -4.62, "asymmetry": 0.07, "Vzz_axis": "along a (along its bonds to Sb and Zr)"}, "Ir6": {"isomer_shift_mm_per_s": 0.29, "quadrupole_splitting_mm_per_s": 0.89, "Vzz_1e21_V_per_m2": 5.69, "asymmetry": 0.33, "Vzz_axis": "along c (along its bonds to As and Zr)"}, "Ir7": {"isomer_shift_mm_per_s": 0.28, "quadrupole_splitting_mm_per_s": 0.5, "Vzz_1e21_V_per_m2": 3.1, "asymmetry": 0.52, "Vzz_axis": "along its bonds to As and Zr"}, "Ir8": {"isomer_shift_mm_per_s": 0.32, "quadrupole_splitting_mm_per_s": 0.92, "Vzz_1e21_V_per_m2": 5.99, "asymmetry": 0.1, "Vzz_axis": "along a (along its bonds to As and Zr)"}}, "mean_isomer_shift_mm_per_s": 0.3}, "structure": {"cell": {"a": 10.792, "b": 4.408, "c": 10.792, "beta": 109.49}, "sites": [["Zr", "1a", 0, 0, 0], ["Zr", "1a", 0.2422, 0, 0.7452], ["Zr", "1a", 0.4895, 0, 0.4944], ["Zr", "1a", 0.7377, 0, 0.2504], ["Zr", "1b", 0.1228, 0.5, 0.3727], ["Zr", "1b", 0.3662, 0.5, 0.1248], ["Zr", "1b", 0.6126, 0.5, 0.8677], ["Zr", "1b", 0.8681, 0.5, 0.6249], ["Ir", "1a", 0.2448, 0, 0.4961], ["Ir", "1a", 0.4899, 0, 0.2494], ["Ir", "1a", 0.7418, 0, 0.9972], ["Ir", "1a", 0.9963, 0, 0.7514], ["Ir", "1b", 0.122, 0.5, 0.1243], ["Ir", "1b", 0.363, 0.5, 0.8688], ["Ir", "1b", 0.6135, 0.5, 0.6179], ["Ir", "1b", 0.864, 0.5, 0.3739], ["Sb", "1a", 0.4904, 0, 0.9969], ["Sb", "1a", 0.7422, 0, 0.7473], ["Sb", "1a", 0.9925, 0, 0.4972], ["Sb", "1b", 0.867, 0.5, 0.1228], ["As", "1a", 0.2443, 0, 0.2484], ["As", "1b", 0.1196, 0.5, 0.8727], ["As", "1b", 0.3671, 0.5, 0.6207], ["As", "1b", 0.6158, 0.5, 0.3738]], "relaxed_in": "r²SCAN", "starting_structure": "a calculated one from the Open Quantum Materials Database"}, "ground_state": {"method": "r²SCAN", "program": "dft", "energy_above_hull_meV_per_atom": 16, "magnetic_order": "none"}, "notes_on_the_results": {"notes": ["The parameters are for atoms at rest. Velocities are for the γ ray of 73 keV. The splitting has the sign of eQVzz, for the ground level's tabulated quadrupole moment Q of +751 mb (Stone, IAEA, INDC(NDS)-0833, 2021). A site's number counts its element's sites in the structure's order.", "By Löwdin's projections in the DFT code, Ir5's d orbitals hold 8.10 electrons, and dxy + dx²−y² − (dxz + dyz)/2 − dz² is −0.01, with z along the axis of Vzz; Ir6's d orbitals hold 8.12 electrons, and dxy + dx²−y² − (dxz + dyz)/2 − dz² is 0.00, with z along the axis of Vzz; Ir8's d orbitals hold 8.14 electrons, and dxy + dx²−y² − (dxz + dyz)/2 − dz² is +0.01, with z along the axis of Vzz. These counts move charge from anions to cations, so they compare only between sites with like neighbours, and to about 0.03 electron. A positive imbalance makes Vzz more positive, but uneven p orbitals, which aren't counted, often outweigh it.", "The isomer shift is against Ir metal, from the density at the nucleus by a straight line that is fitted to the measured shifts of 7 sites. So few sites make the known error itself unsure, and five of them are complex ions, which we calculated in salts of our own choice.", "The remaining notes are on the crystal's structure and ground state.", "The ground state's band edges weren't searched for again with spin–orbit coupling, so its gap with that may be too wide.", "Without spin–orbit coupling, a narrow gap in r²SCAN of a compound of Sb, Te, Hg or Tl can be too wide as well as too narrow."]}, "run_times": {"this_property": ["r²SCAN single point with electric field gradients (24 atoms, 84 k-points): 81 s on 4 vCPUs (Intel Xeon).", "r²SCAN single point (24 atoms, 84 k-points): 44 s on 16 vCPUs (AMD EPYC).", "Together these used 17 vCPU-minutes."]}}